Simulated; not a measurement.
{"material": "amorphous Tm₀.₈Nb₀.₂O₁.₇ on InP", "family": "amorphous insulators on silicon, germanium and other cubic channels", "design": {"channel": "InP", "host": "Tm", "guest": "Nb", "share": 0.2, "nitrogen": 0}, "what": "one cell of amorphous Tm₀.₈Nb₀.₂O₁.₇", "formula": "Nb7Tm29O61", "method": "Quenched from the melt with the learned potential PET-MAD, which also gave the vibrations, and relaxed with its cell in r²SCAN (our DFT code). The gap with vibrations is from one snapshot, so its difference from the gap at rest is noisy. A gap is at Γ. It passes over one filled level for every 20 anions, and up to as many empty ones that are spread over fewer than ten atoms. The optical permittivity is from r²SCAN in VASP.", "check_against_measurements": {"summary": "This method failed its check, against internal photoemission from one group on 12 channels and photoemission from seven groups on silicon. Between channels, a change in the insulator's conduction edge over the channel's valence edge was 0.68 eV off (root mean square), where 0.5 was allowed and predicting no change gives 0.70. A change of insulator was 0.69 eV off for electrons, against 0.64, and 0.87 for holes, against 0.92. Without silica, both were about twice as far off as predicting no change. Against internal photoemission, the conduction edges of insulators other than silica lay 0.5 eV too low on silicon, on average, and 0.5 eV too high on germanium. Barriers for holes were 0.7 eV too high on average, and Al₂O₃'s and HfO₂'s on silicon 0.9 to 2.3 eV too high. Nine of the alloy channels weren't compared, SiGe among them. The channel's gap, which the barrier for electrons subtracts, is unchecked, as are the density, the permittivity and the bonds.", "properties": {}}, "known_limit": "Where our DFT code holds a lanthanide's 4f shell in the core, it uses pslibrary's PAW files with an added f projector. That projector was set by agreement with VASP, so a repeat in VASP isn't wholly independent.", "caveats": ["The learned potential treated Tm as Lu. DFT has Tm with its 4f shell in the core, so the edges leave out any 4f levels.", "By our own rule, a cell is partly crystallised if its cations' strongest Bragg peak is over half a perfect crystal's. Glassy ones have 0.15 to 0.4 of it, and some lie between.", "The hybrid's gaps of these glasses can miss those of real films by about 2 eV either way. Silica's is 9.9 eV against a measured 8.9 (Afanas'ev and Stesmans, 2000)."], "quench_ps": 14.1, "partly_crystallised": false, "density_g_cm3": 7.879, "optical_permittivity_zz": 3.883, "gap_ev": {"r2scan": 3.677, "hse06": 4.773, "dielectric_dependent_pbe0": 5.616, "dielectric_dependent_pbe0_with_vibrations": 5.177}, "cations": {"Nb": {"anions_around": 5.429, "median_bond_angstrom": 1.935}, "Tm": {"anions_around": 6.448, "median_bond_angstrom": 2.248}}, "largest_force_left_ev_angstrom": 0.028, "structure_from_learned_potential": {"lattice_angstrom": [[11.147, 0.0, 0.0], [0.0, 11.147, 0.0], [0.0, 0.0, 11.147]], "sites_fractional": [["O", 0.8411, 0.795, 0.1392], ["Tm", 0.7126, 0.0853, 0.4929], ["Nb", 0.2871, 0.2226, 0.5121], ["Nb", 0.5944, 0.103, 0.969], ["O", 0.9821, 0.9599, 0.0717], ["O", 0.7645, 0.1826, 0.0191], ["O", 0.0479, 0.8964, 0.6083], ["Tm", 0.2953, 0.0895, 0.8225], ["O", 0.4225, 0.4036, 0.1249], ["Tm", 0.8085, 0.6205, 0.0511], ["O", 0.3309, 0.6235, 0.1758], ["Tm", 0.1147, 0.8639, 0.7943], ["Tm", 0.9922, 0.0806, 0.6511], ["O", 0.1558, 0.4584, 0.9239], ["O", 0.5169, 0.5119, 0.6693], ["O", 0.7318, 0.4664, 0.7409], ["O", 0.6464, 0.9565, 0.072], ["Tm", 0.37, 0.7375, 0.3263], ["O", 0.2856, 0.9276, 0.7281], ["O", 0.1126, 0.1443, 0.7846], ["O", 0.8705, 0.1672, 0.2497], ["Nb", 0.6956, 0.8859, 0.7066], ["O", 0.4874, 0.7044, 0.4904], ["Tm", 0.3732, 0.5425, 0.5461], ["O", 0.4238, 0.3491, 0.5095], ["Tm", 0.8899, 0.6061, 0.7539], ["Tm", 0.1504, 0.8524, 0.0792], ["O", 0.524, 0.7763, 0.2261], ["O", 0.5745, 0.7591, 0.7237], ["Tm", 0.7485, 0.3504, 0.902], ["O", 0.9422, 0.4492, 0.6318], ["O", 0.5569, 0.1805, 0.1098], ["O", 0.2224, 0.4625, 0.6398], ["O", 0.79, 0.9472, 0.3708], ["Tm", 0.5273, 0.5784, 0.1434], ["Tm", 0.0841, 0.4741, 0.5014], ["O", 0.2366, 0.5986, 0.4143], ["O", 0.359, 0.1946, 0.6698], ["O", 0.2983, 0.8858, 0.1997], ["Tm", 0.6473, 0.6284, 0.5605], ["O", 0.104, 0.0932, 0.245], ["O", 0.9656, 0.401, 0.3697], ["O", 0.8482, 0.2537, 0.7629], ["Tm", 0.0519, 0.2709, 0.2675], ["Tm", 0.2143, 0.9944, 0.3612], ["Tm", 0.4634, 0.869, 0.071], ["Tm", 0.301, 0.4678, 0.2764], ["O", 0.36, 0.1212, 0.4112], ["O", 0.4532, 0.0195, 0.9351], ["Tm", 0.8945, 0.8225, 0.4943], ["O", 0.2015, 0.3366, 0.3973], ["O", 0.5067, 0.7088, 0.9897], ["O", 0.1447, 0.1276, 0.5186], ["O", 0.9891, 0.6442, 0.4649], ["O", 0.3196, 0.2463, 0.9434], ["Tm", 0.8209, 0.9004, 0.9764], ["Tm", 0.8462, 0.5464, 0.3428], ["Tm", 0.5871, 0.3593, 0.4013], ["O", 0.873, 0.2005, 0.533], ["O", 0.7558, 0.7067, 0.419], ["O", 0.6344, 0.1735, 0.3391], ["O", 0.6919, 0.9815, 0.8429], ["O", 0.5887, 0.2388, 0.8552], ["Nb", 0.3136, 0.3944, 0.9998], ["Tm", 0.505, 0.3188, 0.6922], ["Tm", 0.1474, 0.7478, 0.5302], ["O", 0.9608, 0.539, 0.1522], ["O", 0.7288, 0.4639, 0.4815], ["O", 0.0519, 0.8743, 0.364], ["O", 0.6472, 0.261, 0.5795], ["O", 0.178, 0.3916, 0.1407], ["O", 0.1619, 0.7358, 0.9334], ["O", 0.2953, 0.8549, 0.4637], ["O", 0.6554, 0.5052, 0.9853], ["O", 0.3873, 0.4956, 0.8838], ["O", 0.7081, 0.6106, 0.21], ["Tm", 0.4158, 0.8445, 0.6168], ["Nb", 0.0296, 0.4383, 0.0365], ["Nb", 0.718, 0.2142, 0.1944], ["Tm", 0.5565, 0.5983, 0.846], ["O", 0.4799, 0.5089, 0.3408], ["O", 0.8059, 0.7287, 0.8905], ["O", 0.0624, 0.6787, 0.7157], ["O", 0.9891, 0.2805, 0.0585], ["O", 0.303, 0.6926, 0.6565], ["O", 0.1856, 0.9874, 0.9553], ["Tm", 0.0317, 0.1049, 0.9509], ["Nb", 0.816, 0.3373, 0.6217], ["O", 0.8175, 0.9709, 0.6144], ["Tm", 0.2163, 0.5901, 0.7919], ["O", 0.9501, 0.9727, 0.8368], ["Tm", 0.943, 0.985, 0.253], ["Tm", 0.7026, 0.8023, 0.2657], ["O", 0.71, 0.3718, 0.228], ["O", 0.5874, 0.9632, 0.6012], ["O", 0.9064, 0.4874, 0.9242], ["O", 0.7917, 0.7401, 0.6486]]}, "structure_after_r2scan": {"lattice_angstrom": [[11.394, 0.193, -0.091], [0.193, 10.756, -0.052], [-0.091, -0.052, 11.226]], "sites_fractional": [["O", 0.8417, 0.815, 0.1512], ["Tm", 0.711, 0.0878, 0.5001], ["Nb", 0.2632, 0.2492, 0.5342], ["Nb", 0.5939, 0.1036, 0.9686], ["O", 0.0191, 0.9189, 0.0817], ["O", 0.7593, 0.1722, 0.0234], ["O", 0.0343, 0.9045, 0.6233], ["Tm", 0.3003, 0.0775, 0.8198], ["O", 0.4109, 0.4232, 0.1146], ["Tm", 0.8223, 0.627, 0.0505], ["O", 0.2699, 0.6483, 0.1811], ["Tm", 0.116, 0.854, 0.7982], ["Tm", 0.9865, 0.099, 0.6885], ["O", 0.1648, 0.431, 0.9057], ["O", 0.5178, 0.5128, 0.6629], ["O", 0.7345, 0.477, 0.7404], ["O", 0.6374, 0.9519, 0.081], ["Tm", 0.3739, 0.7373, 0.323], ["O", 0.2701, 0.9217, 0.7124], ["O", 0.1234, 0.1396, 0.8189], ["O", 0.8652, 0.1704, 0.2432], ["Nb", 0.6931, 0.8904, 0.7168], ["O", 0.4868, 0.7052, 0.492], ["Tm", 0.3755, 0.5432, 0.5347], ["O", 0.4244, 0.347, 0.5087], ["Tm", 0.8962, 0.6073, 0.7541], ["Tm", 0.1758, 0.7935, 0.0801], ["O", 0.5228, 0.7616, 0.2159], ["O", 0.577, 0.7576, 0.7334], ["Tm", 0.7628, 0.3428, 0.8996], ["O", 0.9347, 0.4562, 0.6209], ["O", 0.5526, 0.1851, 0.1083], ["O", 0.228, 0.4338, 0.6172], ["O", 0.7983, 0.9549, 0.3751], ["Tm", 0.5496, 0.5654, 0.1434], ["Tm", 0.0776, 0.4877, 0.4957], ["O", 0.2308, 0.6084, 0.4187], ["O", 0.3538, 0.1997, 0.68], ["O", 0.3132, 0.8943, 0.1968], ["Tm", 0.6469, 0.6327, 0.5691], ["O", 0.101, 0.1019, 0.2202], ["O", 0.9536, 0.4069, 0.3743], ["O", 0.8538, 0.2543, 0.7552], ["Tm", 0.0406, 0.2857, 0.2583], ["Tm", 0.2273, 0.0037, 0.3336], ["Tm", 0.4587, 0.8686, 0.0629], ["Tm", 0.284, 0.4746, 0.2645], ["O", 0.3249, 0.1372, 0.4254], ["O", 0.4675, 0.0097, 0.9149], ["Tm", 0.887, 0.8311, 0.506], ["O", 0.1859, 0.3501, 0.3837], ["O", 0.4837, 0.6884, 0.9904], ["O", 0.1217, 0.1821, 0.5669], ["O", 0.9817, 0.6617, 0.4497], ["O", 0.3182, 0.2098, 0.9763], ["Tm", 0.8398, 0.917, 0.983], ["Tm", 0.838, 0.5597, 0.3502], ["Tm", 0.577, 0.3592, 0.4034], ["O", 0.865, 0.2028, 0.5305], ["O", 0.742, 0.7209, 0.4251], ["O", 0.6322, 0.1715, 0.3394], ["O", 0.7004, 0.9859, 0.8551], ["O", 0.5968, 0.2434, 0.8571], ["Nb", 0.3158, 0.3746, 0.9889], ["Tm", 0.5001, 0.3176, 0.6952], ["Tm", 0.149, 0.7739, 0.5206], ["O", 0.9736, 0.5334, 0.1411], ["O", 0.7221, 0.4661, 0.4784], ["O", 0.068, 0.8958, 0.3765], ["O", 0.6456, 0.2659, 0.5805], ["O", 0.1788, 0.3827, 0.1267], ["O", 0.1533, 0.6959, 0.9169], ["O", 0.3023, 0.8656, 0.4567], ["O", 0.6706, 0.5099, 0.9846], ["O", 0.3966, 0.4492, 0.8593], ["O", 0.7206, 0.6216, 0.2054], ["Tm", 0.4148, 0.8439, 0.617], ["Nb", 0.0392, 0.4316, 0.0196], ["Nb", 0.7096, 0.2136, 0.195], ["Tm", 0.5535, 0.5873, 0.8442], ["O", 0.4623, 0.5171, 0.3294], ["O", 0.8276, 0.7429, 0.8962], ["O", 0.0682, 0.66, 0.6898], ["O", 0.986, 0.2767, 0.0478], ["O", 0.3087, 0.6847, 0.6587], ["O", 0.2219, 0.9434, 0.9582], ["Tm", 0.0841, 0.0824, 0.9958], ["Nb", 0.8103, 0.3451, 0.6125], ["O", 0.81, 0.9801, 0.6333], ["Tm", 0.2168, 0.5672, 0.7726], ["O", 0.9696, 0.982, 0.8619], ["Tm", 0.9501, 0.9755, 0.2522], ["Tm", 0.6949, 0.8199, 0.2617], ["O", 0.6829, 0.3789, 0.2236], ["O", 0.5845, 0.9657, 0.6082], ["O", 0.912, 0.4883, 0.9149], ["O", 0.7901, 0.7428, 0.6541]]}, "run_times": ["r²SCAN and HSE06 on the channel's crystal in our DFT code (8 atoms): 28 s on 16 vCPUs (AMD EPYC).", "melt, quench and vibrations of the glass with PET-MAD, 6 runs (97 atoms): 1,325 to 2,399 s each on 4 vCPUs (AMD EPYC, Intel Xeon).", "r²SCAN relaxation of the glass in our DFT code, 6 runs (97 atoms): 447 to 767 s each on 16 vCPUs (AMD EPYC, Intel Xeon).", "levels of the glass in our DFT code, once with HSE06 and twice with dielectric-dependent PBE0, 6 runs (97 atoms): 225 to 471 s each on 16 vCPUs (AMD EPYC, Intel Xeon).", "melt and quench of the insulator on the channel with PET-MAD, 10 runs (235 atoms): 542 to 2,800 s each on 16 vCPUs (AMD EPYC, Intel Xeon).", "r²SCAN relaxation of the stack in our DFT code, 10 runs (235 atoms): 263 to 876 s each on 16 vCPUs (AMD EPYC, Intel Xeon)."]}